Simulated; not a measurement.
{"formula": "CrMo2Te4Se2", "space_group": "R3m", "property": "relaxed structure and formation energy", "method": {"name": "r²SCAN+rVV10", "program": "dft", "known_error": "On layered crystals in our tests, it missed measured formation enthalpies by 0.08 eV per atom and volumes by 1.9% on average. Its competing phases and elements may have used any of our builds. Put on one zero, their energies agreed within 0.13 meV per atom in nine of ten, but about one magnetic run in fifty ended in another state."}, "notes": ["A learned potential took the relaxation's first steps, and DFT finished it. No distortion of lower symmetry was looked for, except any that an order of spins or orbitals brings, so the crystal may be unstable against one.", "The values with spin–orbit coupling rest on a further run, with no atom moved and the spins started along c. All the others leave it out.", "The hull is built from a list of measured and predicted phases of these elements, in the same method. Most of those were relaxed by a learned potential and then loosely by DFT, which in a few left the potential's cell as it was.", "In our tests the cohesive energies of 22 transition metals missed by 0.4 eV per atom on average, and a compound carries its elements' errors in proportion.", "The states at the Fermi level are averaged over about 0.1 eV.", "A label such as Mo1 counts that element's sites, in the structure's order.", "Our list of phases has no other structure of this formula, so none was compared.", "Without a U, r²SCAN+rVV10 can turn an insulating sulfide or selenide with moments into a metal, as r²SCAN did GaV₄S₈ in our tests, though most such metals had no gap in HSE06 either.", "r²SCAN+rVV10 can give a metal moments that are too large, or that the real one lacks, and can choose the wrong order."], "caution": "Some of these results are doubtful; see the notes after them.", "structure": {"cell": {"a": 3.506, "c": 60.007}, "sites": [["Cr", "3a", 0, 0, 0], ["Mo", "3a", 0, 0, 0.2254], ["Mo", "3a", 0, 0, 0.7734], ["Te", "3a", 0, 0, 0.0767], ["Te", "3a", 0, 0, 0.1369], ["Te", "3a", 0, 0, 0.8619], ["Te", "3a", 0, 0, 0.9221], ["Se", "3a", 0, 0, 0.3085], ["Se", "3a", 0, 0, 0.3582]], "relaxed_in": "r²SCAN+rVV10", "before_relaxation": {"source": "a calculated one from the Alexandria database", "space_group": "P3m1", "cell": {"a": 3.449, "c": 22.637}, "sites": [["Cr", "1a", 0, 0, 0], ["Mo", "1a", 0, 0, 0.3463], ["Mo", "1b", "1/3", "2/3", 0.6837], ["Te", "1a", 0, 0, 0.6018], ["Te", "1a", 0, 0, 0.7656], ["Te", "1b", "1/3", "2/3", 0.2644], ["Te", "1b", "1/3", "2/3", 0.4282], ["Se", "1b", "1/3", "2/3", 0.0668], ["Se", "1b", "1/3", "2/3", 0.9332]]}}, "values": {"formation_energy_eV_per_atom": -0.372, "energy_above_hull_meV_per_atom": 109, "cohesive_energy_eV_per_atom": 3.84, "band_gap_eV": 0.0, "states_at_fermi_level_per_eV_per_atom": 0.25, "unenhanced_sommerfeld_coefficient_mJ_per_K2_per_mol_of_atoms": 0.58, "density_g_per_cm3": 7.12, "volume_Å3_per_atom": 23.65, "magnetic_order": "antiferromagnetic", "kind_of_order_is_decided_in_this_method": false, "net_moment_μB_per_formula_unit": 0.0, "formation_energy_with_spin_orbit_eV_per_atom": -0.366, "band_gap_with_spin_orbit_eV": 0.0, "states_at_fermi_level_with_spin_orbit_per_eV_per_atom": 0.24, "dimensions_of_bonding": 2, "is_polar": true, "nearest_neighbours_Å": {"Cr–Se": 2.51, "Mo–Te": 2.71}, "neighbours": {"Cr": "6 Se (3 at 2.51 and 3 at 2.52 Å) [CrSe₆ trigonal prism]", "Mo1 and Mo2": "6 Te at 2.71 to 2.72 Å [MoTe₆ trigonal prism]", "Te1, Te2, Te3 and Te4": "3 Mo at 2.71 to 2.72 Å", "Se1 and Se2": "3 Cr at 2.51 to 2.52 Å"}, "shortest_distances_of_other_pairs_Å": {"Cr–Cr": 3.51, "Mo–Mo": 3.51}, "lowest_mixture_of_other_formulas": [{"formula": "MoTe2", "space_group": "P6_3/mmc", "share_of_atoms": 0.333, "formation_energy_eV_per_atom": -0.306, "structure_is_from": "the Materials Project"}, {"formula": "MoSe2", "space_group": "R3m", "share_of_atoms": 0.333, "formation_energy_eV_per_atom": -0.754, "structure_is_from": "the Materials Project"}, {"formula": "Cr5Te8", "space_group": "C2/m", "share_of_atoms": 0.289, "formation_energy_eV_per_atom": -0.442, "structure_is_from": "the Materials Project"}, {"formula": "Te", "share_of_atoms": 0.044}], "energy_above_that_mixture_meV_per_atom": 109}, "notes_on_the_results": {"notes": ["The crystal's relaxation began in space group P3m1 with 9 atoms in the primitive cell, and didn't keep that symmetry.", "Through its 6 Se, Cr shares edges with 6 Cr. Through its 6 Te, each Mo shares edges with 6 Mo.", "The strongest bonds, judged by their lengths, form layers, and the shortest contact between those is Te–Se at 3.71 Å.", "The formation energy is relative to antiferromagnetic bcc Cr, bcc Mo, trigonal Te and trigonal Se.", "The magnetic order is undecided, since the lowest states are too close to rank with confidence.", "Its electrons could fill whole bands, but these overlap the next by at least 0.78 eV."]}, "run_times": {"relaxation_and_ground_state": ["The learned potential PET-OMat, first guess at the structure, which DFT may not use (9 atoms): 10 s on 4 vCPUs (AMD EPYC).", "r²SCAN+rVV10 single point, 4 runs (9 atoms): from 14 s (242 k-points, light settings) to 17 s (128 k-points, spin-polarised, light settings) on 4 vCPUs, summing to 62 s.", "r²SCAN+rVV10 single point, 23 runs (spin-polarised, light settings): from 10 s (9 atoms, 242 k-points) to 3.7 min (36 atoms, 144 k-points) on 16 vCPUs (AMD EPYC), summing to 15 min.", "r²SCAN+rVV10 relaxation, 16 runs (spin-polarised): from 15 s (9 atoms, 450 k-points, 2 steps) to 7.4 min (36 atoms, 50 k-points, 10 steps) on 16 vCPUs (AMD EPYC), summing to 32 min.", "r²SCAN+rVV10 single point with band energies (18 atoms, 384 k-points, bands at 161 k-points, spin-polarised): 3.4 min on 16 vCPUs (AMD EPYC).", "r²SCAN+rVV10 single point with density of states (18 atoms, 64 k-points, 512-point k-mesh for the density of states, spin-polarised): 78 s on 16 vCPUs (AMD EPYC).", "r²SCAN+rVV10+SOC single point with density of states (18 atoms, 64 k-points, 512-point k-mesh for the density of states): 5.8 min on 16 vCPUs (AMD EPYC).", "Together these used 16 vCPU-hours."]}}